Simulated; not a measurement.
{"formula": "SrMg2Ga6", "space_group": "Immm", "property": "plasma frequency and Fermi velocity", "method": {"name": "r²SCAN", "program": "The DFT code and BoltzTraP2 26.3.1", "known_error": "In our tests on 28 metals, its plasma frequencies missed the measured ones by 13% in the median and were mostly too high, most of all in the magnets Fe and FeSn, at 1.7 and 2.6 times the measured."}, "notes": ["BoltzTraP2 interpolated the bands from 188 irreducible k-points. The sums over the Fermi surface are at 300 K, without spin–orbit coupling. The plasma frequency is Drude's, unscreened. All electrons are taken to have one mean free path λ, which isn't calculated. Correlations that make electrons heavier are left out."], "structure": {"cell": {"a": 4.236, "b": 7.322, "c": 12.128}, "sites": [["Sr", "2a", 0, 0, 0], ["Mg", "4j", 0.5, 0, 0.3798], ["Ga", "4h", 0, 0.1703, 0.5], ["Ga", "8l", 0, 0.3058, 0.3075]], "relaxed_in": "r²SCAN", "starting_structure": "a calculated one from the Alexandria database"}, "values": {"plasma_frequency_eV": 4.22, "rms_fermi_velocity_1e5_m_per_s": 7.36, "resistivity_times_mean_free_path_1e-16_ohm_m2": 21.2, "lowest_plasma_frequency_eV": 3.11, "highest_plasma_frequency_eV": 5.08, "resistivity_times_mean_free_path_along_best_axis_1e-16_ohm_m2": 14.6, "resistivity_times_mean_free_path_along_worst_axis_1e-16_ohm_m2": 34.3}, "ground_state": {"method": "r²SCAN", "program": "dft", "energy_above_hull_meV_per_atom": 44, "magnetic_order": "none"}, "notes_on_the_results": {"notes": ["The plasma frequency is 5.08 eV along a, 4.24 along c and 3.11 along b, with a root mean square of 4.22. On their own k-mesh, these sums have 0.26 states per eV and atom at the Fermi level.", "The resistivity times λ is 14.6 × 10⁻¹⁶ Ω m² along a, 22.8 along c and 34.3 along b, with a harmonic mean of 21.2."]}, "run_times": {"this_property": ["r²SCAN single point with band energies (9 atoms, 240 k-points, bands at 77 k-points): 24 s on 4 vCPUs (AMD EPYC).", "r²SCAN single point with band energies, 2 runs (9 atoms, 240 k-points): 11 s (bands at 188 k-points) and 17 s (bands at 320 k-points) on 16 vCPUs (AMD EPYC).", "BoltzTraP2, band interpolation and Boltzmann transport, 2 runs (9 atoms, 5 bands): 6 s (77 irreducible k-points) and 11 s (188 irreducible k-points) on 4 vCPUs (AMD EPYC).", "Together these used 10 vCPU-minutes."]}}